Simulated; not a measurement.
{"series": "Hf0.5Zr0.5O2 with 2 Y on cation sites and 2 Ta on cation sites, in a cell of 32 formula units, as a (001) film", "what_changes": "the strain", "about": "These values are gathered from the members' own records, and the series may have further members that aren't given here. A pair of members is compared in the methods that have both. The methods disagree on it if two put it in opposite orders, each by more than any stated margin, and it's otherwise too close to tell if one is within that margin. Signs are counted likewise. A percentage is null where the mean size is within the margin. Agreement between methods doesn't show that they're right.", "quantities": [{"quantity": "the monoclinic (P2₁/c) phase's energy over that of the polar phase in the film's named orientation, in meV per formula unit", "methods_and_checks": ["DFT, from structures that the learned potential PET-MAD proposed. Each semilocal functional has its own relaxations, and any other method is a single point on those of r²SCAN+rVV10. A film is a bulk cell, strained from its own composition's stress-free polar phase. This phase takes its lowest orientation on that plane in r²SCAN+rVV10, while the polar one that it's set against isn't turned. The other methods mostly keep that orientation, which needn't be their lowest. The nearest checks against measurements follow, for r²SCAN+rVV10. The tetragonal phase's energy over the monoclinic's at 0 K, against the heats of that change in hot HfO2 and ZrO2: 28% too high on 2 values (mark 30%); the change is 98% off. This missed our marks. Whether the dopants with which one lab found a high remanent polarisation (Y, La, Sr, Ba, Nd, Sm and Er) favour polar over monoclinic HfO2, at 6.25%, more than those with a low one (Al, Ga, In, Mg, Co and Ni): 42 of 42 pairs go the right way. This met our marks. The order within either group wasn't tested. Which way HfO2's phases move with more Y, Sr, Ba, Mg or Ce, against experiment: 5 of 6 go the right way. This met our marks. The wrong one is Mg's."], "members": [{"member": "-2%", "r²SCAN+rVV10": -23.3, "r²SCAN": -39.1, "PBEsol": -39.3, "LDA": -26.3, "HSE06": -45.5}, {"member": "0%", "r²SCAN+rVV10": -27.8, "r²SCAN": -41.4, "PBEsol": -44.4, "LDA": -33.3, "HSE06": -49.2}, {"member": "2%", "r²SCAN+rVV10": -63.8, "r²SCAN": -80.2, "PBEsol": -81.1, "LDA": -70.1, "HSE06": -90.6}], "agreement": {"margin": 2.0, "all methods": {"on_each_member's_sign": {"agree": 3, "disagree": 0}, "on_each_pair's_order": {"agree": 3, "disagree": 0}}, "r²SCAN against r²SCAN+rVV10": {"on_each_member's_sign": {"agree": 3, "disagree": 0}, "on_each_pair's_order": {"agree": 3, "disagree": 0}, "mean_difference": -15.3, "mean_absolute_difference_as_percent_of_the_mean_size": 39.9, "mean_absolute_difference_in_changes_between_members_as_percent_of_their_mean_size": 6.9}, "PBEsol against r²SCAN+rVV10": {"on_each_member's_sign": {"agree": 3, "disagree": 0}, "on_each_pair's_order": {"agree": 3, "disagree": 0}, "mean_difference": -16.6, "mean_absolute_difference_as_percent_of_the_mean_size": 43.4, "mean_absolute_difference_in_changes_between_members_as_percent_of_their_mean_size": 3.2}, "LDA against r²SCAN+rVV10": {"on_each_member's_sign": {"agree": 3, "disagree": 0}, "on_each_pair's_order": {"agree": 3, "disagree": 0}, "mean_difference": -4.93, "mean_absolute_difference_as_percent_of_the_mean_size": 12.9, "mean_absolute_difference_in_changes_between_members_as_percent_of_their_mean_size": 8.1}, "HSE06 against r²SCAN+rVV10": {"on_each_member's_sign": {"agree": 3, "disagree": 0}, "on_each_pair's_order": {"agree": 3, "disagree": 0}, "mean_difference": -23.5, "mean_absolute_difference_as_percent_of_the_mean_size": 61.3, "mean_absolute_difference_in_changes_between_members_as_percent_of_their_mean_size": 13.3}}}, {"quantity": "the tetragonal (P4₂/nmc) phase's energy over that of the polar phase in the film's named orientation, in meV per formula unit", "methods_and_checks": ["DFT, from structures that the learned potential PET-MAD proposed. Each semilocal functional has its own relaxations, and any other method is a single point on those of r²SCAN+rVV10. A film is a bulk cell, strained from its own composition's stress-free polar phase. This phase takes its lowest orientation on that plane in r²SCAN+rVV10, while the polar one that it's set against isn't turned. The other methods mostly keep that orientation, which needn't be their lowest. The nearest checks against measurements follow, for r²SCAN+rVV10. The tetragonal phase's energy over the monoclinic's at 0 K, against the heats of that change in hot HfO2 and ZrO2: 28% too high on 2 values (mark 30%); the change is 98% off. This missed our marks. Whether the dopants with which one lab found a high remanent polarisation (Y, La, Sr, Ba, Nd, Sm and Er) favour polar over monoclinic HfO2, at 6.25%, more than those with a low one (Al, Ga, In, Mg, Co and Ni): 42 of 42 pairs go the right way. This met our marks. The order within either group wasn't tested. Which way HfO2's phases move with more Y, Sr, Ba, Mg or Ce, against experiment: 5 of 6 go the right way. This met our marks. The wrong one is Mg's."], "members": [{"member": "-2%", "note": "Its own record lists a doubt. Of the Hf and Zr that could have eight bonds in the tetragonal cell, fewer keep them in r²SCAN (29%) than in r²SCAN+rVV10 (100%). So that cell has distorted there, and part of the difference between the functionals is one of structure.", "r²SCAN+rVV10": 26.4, "PBEsol": 24.8, "LDA": 11.6, "HSE06": 24.6}, {"member": "0%", "r²SCAN+rVV10": 41.9, "r²SCAN": 40.7, "PBEsol": 41.7, "LDA": 36.0, "HSE06": 41.4}, {"member": "2%", "note": "No value, as the tetragonal phase relaxed to a structure nearer to the monoclinic phase."}]}, {"quantity": "the best-oriented polar phase's energy over that of the polar phase in the film's named orientation, in meV per formula unit", "methods_and_checks": ["DFT, from structures that the learned potential PET-MAD proposed. Each semilocal functional has its own relaxations, and any other method is a single point on those of r²SCAN+rVV10. A film is a bulk cell, strained from its own composition's stress-free polar phase. This phase takes its lowest orientation on that plane in r²SCAN+rVV10, while the polar one that it's set against isn't turned. The other methods mostly keep that orientation, which needn't be their lowest. The nearest checks against measurements follow, for r²SCAN+rVV10. The tetragonal phase's energy over the monoclinic's at 0 K, against the heats of that change in hot HfO2 and ZrO2: 28% too high on 2 values (mark 30%); the change is 98% off. This missed our marks. Whether the dopants with which one lab found a high remanent polarisation (Y, La, Sr, Ba, Nd, Sm and Er) favour polar over monoclinic HfO2, at 6.25%, more than those with a low one (Al, Ga, In, Mg, Co and Ni): 42 of 42 pairs go the right way. This met our marks. The order within either group wasn't tested. Which way HfO2's phases move with more Y, Sr, Ba, Mg or Ce, against experiment: 5 of 6 go the right way. This met our marks. The wrong one is Mg's."], "members": [{"member": "-2%", "r²SCAN+rVV10": -23.3, "r²SCAN": -21.5, "PBEsol": -22.2, "LDA": -23.9, "HSE06": -26.5}, {"member": "0%", "r²SCAN+rVV10": 0.0, "r²SCAN": 0.0, "PBEsol": 0.0, "LDA": 0.0, "HSE06": 0.0}, {"member": "2%", "r²SCAN+rVV10": -11.7, "r²SCAN": -11.7, "PBEsol": -10.7, "LDA": -10.2, "HSE06": -11.2}], "agreement": {"margin": 2.0, "all methods": {"on_each_member's_sign": {"agree": 2, "disagree": 0, "too_close_to_tell": 1}, "on_each_pair's_order": {"agree": 3, "disagree": 0}}, "r²SCAN against r²SCAN+rVV10": {"on_each_member's_sign": {"agree": 2, "disagree": 0, "too_close_to_tell": 1}, "on_each_pair's_order": {"agree": 3, "disagree": 0}, "mean_difference": 0.6, "mean_absolute_difference_as_percent_of_the_mean_size": 5.1, "mean_absolute_difference_in_changes_between_members_as_percent_of_their_mean_size": 7.7}, "PBEsol against r²SCAN+rVV10": {"on_each_member's_sign": {"agree": 2, "disagree": 0, "too_close_to_tell": 1}, "on_each_pair's_order": {"agree": 3, "disagree": 0}, "mean_difference": 0.7, "mean_absolute_difference_as_percent_of_the_mean_size": 6.0, "mean_absolute_difference_in_changes_between_members_as_percent_of_their_mean_size": 4.7}, "LDA against r²SCAN+rVV10": {"on_each_member's_sign": {"agree": 2, "disagree": 0, "too_close_to_tell": 1}, "on_each_pair's_order": {"agree": 3, "disagree": 0}, "mean_difference": 0.3, "mean_absolute_difference_as_percent_of_the_mean_size": 6.0, "mean_absolute_difference_in_changes_between_members_as_percent_of_their_mean_size": 9.0}, "HSE06 against r²SCAN+rVV10": {"on_each_member's_sign": {"agree": 2, "disagree": 0, "too_close_to_tell": 1}, "on_each_pair's_order": {"agree": 3, "disagree": 0}, "mean_difference": -0.9, "mean_absolute_difference_as_percent_of_the_mean_size": 10.6, "mean_absolute_difference_in_changes_between_members_as_percent_of_their_mean_size": 15.9}}}, {"quantity": "the polar phase's gap, in eV", "methods_and_checks": ["DFT, from structures that the learned potential PET-MAD proposed. Each semilocal functional has its own relaxations, and any other method is a single point on those of r²SCAN+rVV10. A film is a bulk cell, strained from its own composition's stress-free polar phase. The gap counts a defect's level. The nearest checks against measurements follow. The HSE06 gap, against a film of Hf0.5Zr0.5O2: 6% too high on 1 value (mark 10%). This met our marks."], "members": [{"member": "-2%", "r²SCAN+rVV10": 4.2, "r²SCAN": 4.2, "PBEsol": 3.68, "LDA": 3.68, "HSE06": 5.34}, {"member": "0%", "r²SCAN+rVV10": 4.19, "r²SCAN": 4.19, "PBEsol": 3.69, "LDA": 3.69, "HSE06": 5.33}, {"member": "2%", "r²SCAN+rVV10": 4.18, "r²SCAN": 4.23, "PBEsol": 3.69, "LDA": 3.67, "HSE06": 5.32}], "agreement": {"margin": 0.03, "all methods": {"on_each_member's_sign": {"agree": 3, "disagree": 0}, "on_each_pair's_order": {"agree": 0, "disagree": 0, "too_close_to_tell": 3}}, "r²SCAN against r²SCAN+rVV10": {"on_each_member's_sign": {"agree": 3, "disagree": 0}, "on_each_pair's_order": {"agree": 0, "disagree": 0, "too_close_to_tell": 3}, "mean_difference": 0.0167, "mean_absolute_difference_as_percent_of_the_mean_size": 0.4, "mean_absolute_difference_in_changes_between_members_as_percent_of_their_mean_size": null}, "PBEsol against r²SCAN+rVV10": {"on_each_member's_sign": {"agree": 3, "disagree": 0}, "on_each_pair's_order": {"agree": 0, "disagree": 0, "too_close_to_tell": 3}, "mean_difference": -0.503, "mean_absolute_difference_as_percent_of_the_mean_size": 12.0, "mean_absolute_difference_in_changes_between_members_as_percent_of_their_mean_size": null}, "LDA against r²SCAN+rVV10": {"on_each_member's_sign": {"agree": 3, "disagree": 0}, "on_each_pair's_order": {"agree": 0, "disagree": 0, "too_close_to_tell": 3}, "mean_difference": -0.51, "mean_absolute_difference_as_percent_of_the_mean_size": 12.2, "mean_absolute_difference_in_changes_between_members_as_percent_of_their_mean_size": null}, "HSE06 against r²SCAN+rVV10": {"on_each_member's_sign": {"agree": 3, "disagree": 0}, "on_each_pair's_order": {"agree": 0, "disagree": 0, "too_close_to_tell": 3}, "mean_difference": 1.14, "mean_absolute_difference_as_percent_of_the_mean_size": 27.2, "mean_absolute_difference_in_changes_between_members_as_percent_of_their_mean_size": null}}}, {"quantity": "the barrier to uniform reversal by the tetragonal structure, in meV per formula unit", "methods_and_checks": ["DFT, from structures that the learned potential PET-MAD proposed. Each semilocal functional has its own relaxations, and any other method is a single point on those of r²SCAN+rVV10. A film is a bulk cell, strained from its own composition's stress-free polar phase. A barrier is its top over the starting state, so it leaves out the larger climb from any lower structure on the way. Barriers have no measured values. The nearest checks against measurements follow, for r²SCAN+rVV10. The steepest slope of a uniform reversal's energy against its polarisation, on the route where it's least, against the coercive fields along c of (111) HfO2 films with Ce, Y or Zr: 7.7 times as large on 5 values (mark 50%). This missed our marks. Films switch by nuclei and moving walls."], "members": [{"member": "-2%", "r²SCAN+rVV10": 53.4, "r²SCAN": 53.8, "PBEsol": 49.5, "LDA": 45.3, "HSE06": 49.5}, {"member": "0%", "r²SCAN+rVV10": 52.8, "r²SCAN": 51.1, "PBEsol": 51.1, "LDA": 49.8, "HSE06": 50.4}, {"member": "2%", "note": "No value, for a reason that its own record gives."}], "agreement": {"margin": 2.0, "all methods": {"on_each_member's_sign": {"agree": 2, "disagree": 0}, "on_each_pair's_order": {"agree": 0, "disagree": 1}}, "r²SCAN against r²SCAN+rVV10": {"on_each_member's_sign": {"agree": 2, "disagree": 0}, "on_each_pair's_order": {"agree": 0, "disagree": 0, "too_close_to_tell": 1}, "mean_difference": -0.65, "mean_absolute_difference_as_percent_of_the_mean_size": 2.0, "mean_absolute_difference_in_changes_between_members_as_percent_of_their_mean_size": null}, "PBEsol against r²SCAN+rVV10": {"on_each_member's_sign": {"agree": 2, "disagree": 0}, "on_each_pair's_order": {"agree": 0, "disagree": 0, "too_close_to_tell": 1}, "mean_difference": -2.8, "mean_absolute_difference_as_percent_of_the_mean_size": 5.3, "mean_absolute_difference_in_changes_between_members_as_percent_of_their_mean_size": null}, "LDA against r²SCAN+rVV10": {"on_each_member's_sign": {"agree": 2, "disagree": 0}, "on_each_pair's_order": {"agree": 0, "disagree": 0, "too_close_to_tell": 1}, "mean_difference": -5.55, "mean_absolute_difference_as_percent_of_the_mean_size": 10.5, "mean_absolute_difference_in_changes_between_members_as_percent_of_their_mean_size": null}, "HSE06 against r²SCAN+rVV10": {"on_each_member's_sign": {"agree": 2, "disagree": 0}, "on_each_pair's_order": {"agree": 0, "disagree": 0, "too_close_to_tell": 1}, "mean_difference": -3.15, "mean_absolute_difference_as_percent_of_the_mean_size": 5.9, "mean_absolute_difference_in_changes_between_members_as_percent_of_their_mean_size": null}}}, {"quantity": "the barrier to uniform reversal across the cation planes, in meV per formula unit", "methods_and_checks": ["DFT, from structures that the learned potential PET-MAD proposed. Each semilocal functional has its own relaxations, and any other method is a single point on those of r²SCAN+rVV10. A film is a bulk cell, strained from its own composition's stress-free polar phase. A barrier is its top over the starting state, so it leaves out the larger climb from any lower structure on the way. Barriers have no measured values. The nearest checks against measurements follow, for r²SCAN+rVV10. The steepest slope of a uniform reversal's energy against its polarisation, on the route where it's least, against the coercive fields along c of (111) HfO2 films with Ce, Y or Zr: 7.7 times as large on 5 values (mark 50%). This missed our marks. Films switch by nuclei and moving walls."], "members": [{"member": "-2%", "r²SCAN+rVV10": 126.9, "r²SCAN": 138.2, "PBEsol": 127.7, "LDA": 126.2, "HSE06": 151.9}, {"member": "0%", "r²SCAN+rVV10": 146.9, "r²SCAN": 160.0, "PBEsol": 150.1, "LDA": 146.8, "HSE06": 178.5}, {"member": "2%", "r²SCAN+rVV10": 152.5, "r²SCAN": 172.7, "PBEsol": 154.6, "LDA": 141.9, "HSE06": 192.1}], "agreement": {"margin": 2.0, "all methods": {"on_each_member's_sign": {"agree": 3, "disagree": 0}, "on_each_pair's_order": {"agree": 2, "disagree": 1}}, "r²SCAN against r²SCAN+rVV10": {"on_each_member's_sign": {"agree": 3, "disagree": 0}, "on_each_pair's_order": {"agree": 3, "disagree": 0}, "mean_difference": 14.9, "mean_absolute_difference_as_percent_of_the_mean_size": 10.5, "mean_absolute_difference_in_changes_between_members_as_percent_of_their_mean_size": 34.8}, "PBEsol against r²SCAN+rVV10": {"on_each_member's_sign": {"agree": 3, "disagree": 0}, "on_each_pair's_order": {"agree": 3, "disagree": 0}, "mean_difference": 2.03, "mean_absolute_difference_as_percent_of_the_mean_size": 1.4, "mean_absolute_difference_in_changes_between_members_as_percent_of_their_mean_size": 9.4}, "LDA against r²SCAN+rVV10": {"on_each_member's_sign": {"agree": 3, "disagree": 0}, "on_each_pair's_order": {"agree": 2, "disagree": 1}, "mean_difference": -3.8, "mean_absolute_difference_as_percent_of_the_mean_size": 2.7, "mean_absolute_difference_in_changes_between_members_as_percent_of_their_mean_size": 41.0}, "HSE06 against r²SCAN+rVV10": {"on_each_member's_sign": {"agree": 3, "disagree": 0}, "on_each_pair's_order": {"agree": 3, "disagree": 0}, "mean_difference": 32.1, "mean_absolute_difference_as_percent_of_the_mean_size": 22.6, "mean_absolute_difference_in_changes_between_members_as_percent_of_their_mean_size": 57.0}}}, {"quantity": "the barrier on the lowest free path found, in meV per formula unit", "methods_and_checks": ["DFT, from structures that the learned potential PET-MAD proposed. Each semilocal functional has its own relaxations, and any other method is a single point on those of r²SCAN+rVV10. A film is a bulk cell, strained from its own composition's stress-free polar phase. A barrier is its top over the starting state, so it leaves out the larger climb from any lower structure on the way. On a free path the rows of atoms needn't reverse in step, so its barrier depends on the cell's size. The main method is r²SCAN+rVV10. The other methods have only the saddle that is highest in the main one. Barriers have no measured values. The nearest checks against measurements follow, for r²SCAN+rVV10. The steepest slope of a uniform reversal's energy against its polarisation, on the route where it's least, against the coercive fields along c of (111) HfO2 films with Ce, Y or Zr: 7.7 times as large on 5 values (mark 50%). This missed our marks. Films switch by nuclei and moving walls."], "members": [{"member": "-2%", "note": "Its own record lists a doubt. In PET-MAD the free path passes through a structure 39 meV per formula unit below both polar states. The barrier that is given counts from the start, and the climb out of that structure is larger.", "r²SCAN+rVV10": 32.9, "r²SCAN": 32.8, "PBEsol": 30.8, "LDA": 34.6, "HSE06": 35.8}, {"member": "0%", "r²SCAN+rVV10": 36.8, "r²SCAN": 37.3, "PBEsol": 33.5, "LDA": 35.9, "HSE06": 39.7}, {"member": "2%", "note": "Its rows are in step at its top. Its own record lists a doubt. In PET-MAD the free path passes through a structure 64 meV per formula unit below both polar states. The barrier that is given counts from the start, and the climb out of that structure is larger. On the free path HSE06 has only a point at the r²SCAN+rVV10 top, and is much lower there. Its own top may lie elsewhere on that path and be higher.", "r²SCAN+rVV10": 10.7, "r²SCAN": 3.2, "PBEsol": 9.9, "LDA": 20.4, "HSE06": 1.0}], "agreement": {"margin": 2.0, "all methods": {"on_each_member's_sign": {"agree": 2, "disagree": 0, "too_close_to_tell": 1}, "on_each_pair's_order": {"agree": 2, "disagree": 0, "too_close_to_tell": 1}}, "r²SCAN against r²SCAN+rVV10": {"on_each_member's_sign": {"agree": 3, "disagree": 0}, "on_each_pair's_order": {"agree": 3, "disagree": 0}, "mean_difference": -2.37, "mean_absolute_difference_as_percent_of_the_mean_size": 10.1, "mean_absolute_difference_in_changes_between_members_as_percent_of_their_mean_size": 30.7}, "PBEsol against r²SCAN+rVV10": {"on_each_member's_sign": {"agree": 3, "disagree": 0}, "on_each_pair's_order": {"agree": 3, "disagree": 0}, "mean_difference": -2.07, "mean_absolute_difference_as_percent_of_the_mean_size": 7.7, "mean_absolute_difference_in_changes_between_members_as_percent_of_their_mean_size": 9.6}, "LDA against r²SCAN+rVV10": {"on_each_member's_sign": {"agree": 3, "disagree": 0}, "on_each_pair's_order": {"agree": 2, "disagree": 0, "too_close_to_tell": 1}, "mean_difference": 3.5, "mean_absolute_difference_as_percent_of_the_mean_size": 15.3, "mean_absolute_difference_in_changes_between_members_as_percent_of_their_mean_size": 40.6}, "HSE06 against r²SCAN+rVV10": {"on_each_member's_sign": {"agree": 2, "disagree": 0, "too_close_to_tell": 1}, "on_each_pair's_order": {"agree": 3, "disagree": 0}, "mean_difference": -1.3, "mean_absolute_difference_as_percent_of_the_mean_size": 19.3, "mean_absolute_difference_in_changes_between_members_as_percent_of_their_mean_size": 48.3}}}, {"quantity": "the polarisation that reverses by the tetragonal structure, in μC/cm²", "methods_and_checks": ["DFT, from structures that the learned potential PET-MAD proposed. Each semilocal functional has its own relaxations, and any other method is a single point on those of r²SCAN+rVV10. A film is a bulk cell, strained from its own composition's stress-free polar phase. The nearest checks against measurements follow, for r²SCAN+rVV10. The polarisation by the tetragonal route, against spontaneous ones inferred from Y-doped HfO2 films: 12% off on 3 values (mark 20%). This met our marks. That polarisation, against √3 times the remanent one of (111) HfO2 films with Ce, Y or Zr: 2.1 times as large on 5 values (mark 20%); the changes are 46% off; 2 of 2 go the right way. This missed our marks. A remanent value counts only the part of a film that is polar and switches."], "members": [{"member": "-2%", "r²SCAN+rVV10": 59.3, "r²SCAN": 57.6, "PBEsol": 59.5, "LDA": 60.8}, {"member": "0%", "r²SCAN+rVV10": 52.9, "r²SCAN": 50.8, "PBEsol": 53.5, "LDA": 55.7}, {"member": "2%", "r²SCAN+rVV10": 44.7, "r²SCAN": 41.2, "PBEsol": 45.7, "LDA": 49.6}], "agreement": {"margin": 0.3, "all methods": {"on_each_member's_sign": {"agree": 3, "disagree": 0}, "on_each_pair's_order": {"agree": 3, "disagree": 0}}, "r²SCAN against r²SCAN+rVV10": {"on_each_member's_sign": {"agree": 3, "disagree": 0}, "on_each_pair's_order": {"agree": 3, "disagree": 0}, "mean_difference": -2.43, "mean_absolute_difference_as_percent_of_the_mean_size": 4.7, "mean_absolute_difference_in_changes_between_members_as_percent_of_their_mean_size": 12.3}, "PBEsol against r²SCAN+rVV10": {"on_each_member's_sign": {"agree": 3, "disagree": 0}, "on_each_pair's_order": {"agree": 3, "disagree": 0}, "mean_difference": 0.6, "mean_absolute_difference_as_percent_of_the_mean_size": 1.1, "mean_absolute_difference_in_changes_between_members_as_percent_of_their_mean_size": 5.5}, "LDA against r²SCAN+rVV10": {"on_each_member's_sign": {"agree": 3, "disagree": 0}, "on_each_pair's_order": {"agree": 3, "disagree": 0}, "mean_difference": 3.07, "mean_absolute_difference_as_percent_of_the_mean_size": 5.9, "mean_absolute_difference_in_changes_between_members_as_percent_of_their_mean_size": 23.3}}}, {"quantity": "the polarisation that reverses across the cation planes, in μC/cm²", "methods_and_checks": ["DFT, from structures that the learned potential PET-MAD proposed. Each semilocal functional has its own relaxations, and any other method is a single point on those of r²SCAN+rVV10. A film is a bulk cell, strained from its own composition's stress-free polar phase. The nearest checks against measurements follow, for r²SCAN+rVV10. The polarisation by the tetragonal route, against spontaneous ones inferred from Y-doped HfO2 films: 12% off on 3 values (mark 20%). This met our marks. That polarisation, against √3 times the remanent one of (111) HfO2 films with Ce, Y or Zr: 2.1 times as large on 5 values (mark 20%); the changes are 46% off; 2 of 2 go the right way. This missed our marks. A remanent value counts only the part of a film that is polar and switches."], "members": [{"member": "-2%", "r²SCAN+rVV10": 66.1, "r²SCAN": 67.1, "PBEsol": 66.2, "LDA": 67.0}, {"member": "0%", "r²SCAN+rVV10": 67.6, "r²SCAN": 69.0, "PBEsol": 67.3, "LDA": 67.1}, {"member": "2%", "r²SCAN+rVV10": 70.9, "r²SCAN": 73.7, "PBEsol": 70.4, "LDA": 68.4}], "agreement": {"margin": 0.3, "all methods": {"on_each_member's_sign": {"agree": 3, "disagree": 0}, "on_each_pair's_order": {"agree": 2, "disagree": 0, "too_close_to_tell": 1}}, "r²SCAN against r²SCAN+rVV10": {"on_each_member's_sign": {"agree": 3, "disagree": 0}, "on_each_pair's_order": {"agree": 3, "disagree": 0}, "mean_difference": 1.73, "mean_absolute_difference_as_percent_of_the_mean_size": 2.5, "mean_absolute_difference_in_changes_between_members_as_percent_of_their_mean_size": 37.5}, "PBEsol against r²SCAN+rVV10": {"on_each_member's_sign": {"agree": 3, "disagree": 0}, "on_each_pair's_order": {"agree": 3, "disagree": 0}, "mean_difference": -0.233, "mean_absolute_difference_as_percent_of_the_mean_size": 0.4, "mean_absolute_difference_in_changes_between_members_as_percent_of_their_mean_size": 12.5}, "LDA against r²SCAN+rVV10": {"on_each_member's_sign": {"agree": 3, "disagree": 0}, "on_each_pair's_order": {"agree": 2, "disagree": 0, "too_close_to_tell": 1}, "mean_difference": -0.7, "mean_absolute_difference_as_percent_of_the_mean_size": 1.9, "mean_absolute_difference_in_changes_between_members_as_percent_of_their_mean_size": 70.8}}}]}